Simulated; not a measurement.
{"title": "HCl(g) → Cl* + H*, at the two atoms of one dimer (bare As and bare As) on GaAs(001)-β2(2×4)", "sort": "dissociative adsorption", "process": "epitaxy on GaAs from the vapour, or its doping, pretreatment or contamination", "equation": "HCl(g) → Cl* + H*", "surface": "GaAs(001)-β2(2×4): two As dimers on top and one in a trench. It is clean. The site is the two atoms of one dimer (As and As), which are bare. That dimer is a top one. In the equation, * marks a group on the surface.", "molecules": ["hydrogen chloride"], "series": [{"series": "dissociative adsorption, as the reaction changes (crystal: GaAs; face: (001)-β2(2×4); cover of the other sites: none; at the two atoms of one dimer (bare As and bare As))", "what_changes": "the reaction", "here": "HCl(g) → Cl* + H*"}, {"series": "dissociative adsorption, as the face changes (reaction: HCl(g) → Cl* + H*; crystal: GaAs; cover of the other sites: none)", "what_changes": "the face", "here": "(001)-β2(2×4), at the two atoms of one dimer (bare As and bare As)"}, {"series": "dissociative adsorption, as the crystal changes (reaction: HCl(g) → Cl* + H*; face: (001)-β2(2×4); cover of the other sites: none; at the two atoms of one dimer (bare As and bare As))", "what_changes": "the crystal", "here": "GaAs"}], "method": {"slab": "The slab has 7 atomic layers, and was built at the bulk's r²SCAN+rVV10 lattice constants. Its lowest two layers are held, as is the underside's ending of H on three dangling bonds in four. The top's reconstruction and cover were chosen, and weren't tested against others. For this record DFT relaxed all but the 56 held atoms of the slab's 124 (Ga₄₄As₅₆H₂₄), in a periodic cell of 15.97 by 15.97 Å at 90° (2.55 nm²) that is 25 Å high.", "dft": "Plane-wave PAW DFT in our DFT code, with a cutoff of 510 eV (around which the plane waves fade out), the single k-point (0.25, 0.25), Gaussian smearing of 0.02 eV and a dipole correction. Each gas is one molecule in a box, at the same cutoff. Structures were converged on r²SCAN+rVV10's own forces, to 0.03 eV/Å unless a doubt says otherwise, by our optimiser, in which a learned potential only chooses the next point. Each energy is then a single point with a search for lower electronic states, magnetic ones included. The values in HSE06-D3(BJ), rev-vdW-DF2 and RPBE are such single points on r²SCAN+rVV10's structures, and not those methods' own minima or saddles. RPBE has no dispersion term, so can put a state that dispersion binds, as it does a large adsorbed molecule, far too high.", "search": "Paths were searched with the potential PET-MAD (PET-MAD-S 1.6, learned from r²SCAN without spin), with D3(BJ) added. From 2 choices of reacting atoms it relaxed 112 poses with the bonds half made, tried to climb from 17 of them to saddles, and drove the bonds from 26 other starts, and found 35 paths, repeats included. 2 of the lowest paths were then tried in DFT. The record gives one that runs downhill from the gas if there is one, and otherwise the lowest, preferring those without side reactions. Each saddle has a negative curvature in DFT, and was followed down on both sides. A lower path, or another reaction altogether, may exist. Any barrier between the gas and the path's start wasn't searched for in DFT.", "zero_point_terms": "They are harmonic, from the vibrations of 8 atoms at and around the reacting bonds, with all the others held. Each is for r²SCAN+rVV10's own states, and needn't suit a method whose value is between others.", "warnings": "The optimiser's points go through the program's interface for dynamics, which can warn of a trajectory's energy whenever the search jumps to an unrelated structure. A real change of electronic state at a given structure shows against its single point, and is then listed as a doubt."}, "known_errors": ["This sort of step missed our check against measurements. Against 3 measured activation energies of hydrides' and HCl's sticking on Si(001) and Ge(001), with zero-point terms added and the lowest of our mechanisms for each, r²SCAN+rVV10 was off by 0.33 eV on average (98% of their mean size), and too low in each. On the same structures the error was 0.26 eV (77%) in HSE06-D3(BJ), 0.21 eV (62%) in rev-vdW-DF2, 0.19 eV (57%) in RPBE. An apparent activation energy of sticking is only a rough measure of the saddle's energy from the gas.", "In 94 random steps of this kind, a second search with two to four times the tries found a path more than 0.1 eV lower, or one with no barrier, in 6, where barriers averaged 1.0 eV. Six slower ones hadn't ended, and neither search can find a mechanism that wasn't among its routes.", "On our structures, mostly of non-metals, VASP's single points repeated 133 of r²SCAN+rVV10's barriers to 0.008 eV on average (1% of their mean size), and 159 reaction energies to 0.012 eV (1%). A finer k-mesh moved such values by under 0.01 eV on average (under 1%), and by 0.17 eV at most.", "Energies are electronic ones, extrapolated to no smearing, with no zero-point, thermal or entropy terms and no spin–orbit coupling. They hold for this slab and coverage, and the slab's size wasn't varied for this case."], "reacting_bonds": {"site_and_mechanism": "Cl goes to a surface As atom and H to the other", "bonds_to_form": ["Cl125–As6", "H126–As4"], "bonds_to_break": ["Cl125–H126"], "bonds_free_to_break_or_stay": ["As4–As6"]}, "outcome": "Two saddles were found on the path.", "values": [{"quantity": "barrier"}, {"quantity": "saddle's energy from the gas", "definition": "The energy of saddle 2 less that of the reactants apart. It's negative where the saddle lies below the gas's level.", "eV": {"r²SCAN+rVV10": 0.57, "HSE06-D3(BJ)": 0.62, "rev-vdW-DF2": 0.53, "RPBE": 0.94}, "agreement": "The slab's 3 methods with dispersion agree on the sign, and span 0.09 eV, or 16% of r²SCAN+rVV10's value. RPBE, without dispersion, has the same sign as r²SCAN+rVV10.", "zero_point_term_to_add_eV": {"r²SCAN+rVV10": 0.04}}, {"quantity": "reverse barrier"}, {"quantity": "adsorption energy", "definition": "The energy of the path's start less that of the reactants apart. It's negative where the gas binds, before it reacts. Only places near the reacting sites were searched.", "eV": {"r²SCAN+rVV10": -0.33, "HSE06-D3(BJ)": -0.37, "rev-vdW-DF2": -0.26, "RPBE": 0.04}, "agreement": "The slab's 3 methods with dispersion agree on the sign, and span 0.11 eV, or 33% of r²SCAN+rVV10's value. RPBE, without dispersion, has the opposite sign to r²SCAN+rVV10.", "zero_point_term_to_add_eV": {"r²SCAN+rVV10": 0.03}}, {"quantity": "reaction energy", "definition": "The energy of the path's end less that of the reactants apart. It's negative where the step releases energy. The product is the minimum in which this path ends, and may not be the lowest.", "eV": {"r²SCAN+rVV10": 0.54, "HSE06-D3(BJ)": 0.54, "rev-vdW-DF2": 0.49, "RPBE": 0.89}, "agreement": "The slab's 3 methods with dispersion agree on the sign, and span 0.05 eV, or 9% of r²SCAN+rVV10's value. RPBE, without dispersion, has the same sign as r²SCAN+rVV10.", "zero_point_term_to_add_eV": {"r²SCAN+rVV10": 0.04}}, {"quantity": "reaction energy to the lowest product found", "definition": "The same equation's energy, to the lowest product of a separate search over sites and conformers, which was built by rule and relaxed by DFT. No path to that product was calculated. This case's series take this value. Its route or site, before it relaxed: Cl goes to a surface As atom and H to the other. In it As4 is bonded to Cl125, Ga14 and Ga13; As6 is bonded to H126, Ga17 and Ga16; Cl125 is bonded to As4; H126 is bonded to As6.", "eV": {"r²SCAN+rVV10": -0.33, "HSE06-D3(BJ)": -0.37, "rev-vdW-DF2": -0.25, "RPBE": 0.23}, "agreement": "The slab's 3 methods with dispersion agree on the sign, and span 0.12 eV, or 36% of r²SCAN+rVV10's value. RPBE, without dispersion, has the opposite sign to r²SCAN+rVV10."}], "states": {"about": "All of these are r²SCAN+rVV10's, unless a key names another method. An atom's number is its place in the cell, and a bonded neighbour is any atom within about 1.3 times the sum of the covalent radii, which at a saddle can be a mere contact. Energies count from the surface before the step, with any arriving gas far away. An imaginary wavenumber is from DFT's curvature along a direction that the optimiser's model gave, so its size is a lower limit. Stiff vibrations are the harmonic ones above 1300 cm⁻¹, of the atoms around the reacting bonds alone. Bader's charges are left out where their basins were doubtful, and on a slab with covalent bonds between like atoms, where their signs can mislead. Löwdin's are on another scale, and are too positive by the electrons that their orbitals miss, as their mean shows. A slab's gap and edges are those of the whole thin slab at its k-points, surface states and underside included, so they aren't the material's own. Those points omit Γ, so they can overstate even the slab's gap, and serve only to compare states. Where a molecule has no bound empty level, its LUMO is a state of its box. The dipole is the whole cell's, and is positive where its positive end is on top.", "in_order": [{"state": "the surface before the step", "is": "a minimum", "lengths_Å": {"As4–As6": 2.51}, "bonded_neighbours_Å": {"As4": "Ga14 2.39, Ga13 2.52, As6 2.51", "As6": "Ga17 2.39, Ga16 2.52, As4 2.51"}, "loewdin_charges_e": {"As4": -0.03, "As6": -0.03, "mean of all atoms": 0.03}, "gap_eV": {"r²SCAN+rVV10": 1.57, "HSE06-D3(BJ)": 2.01}, "band_edges_from_the_vacuum_eV": {"r²SCAN+rVV10": {"highest_filled": -5.35, "lowest_empty": -3.77}, "HSE06-D3(BJ)": {"highest_filled": -5.56, "lowest_empty": -3.55}}, "dipole_e_Å": -0.84}, {"state": "the arriving gas", "is": "a molecule of HCl", "lengths_Å": {"Cl125–H126": 1.28}, "stiff_vibrations_per_cm": [2974], "bonded_neighbours_Å": {"Cl125": "H126 1.28", "H126": "Cl125 1.28"}, "loewdin_charges_e": {"Cl125": -0.19, "H126": 0.28, "mean of all atoms": 0.05}, "homo_lumo_gap_eV": {"r²SCAN+rVV10": 7.77, "HSE06-D3(BJ)": 8.29}}, {"state": "the path's start", "is": "a minimum", "energy_eV": -0.33, "lengths_Å": {"Cl125–As6": 4.8, "H126–As4": 3.06, "Cl125–H126": 1.29, "As4–As6": 2.51}, "stiff_vibrations_per_cm": [2853], "bonded_neighbours_Å": {"As4": "Ga14 2.41, Ga13 2.51, As6 2.51", "As6": "Ga17 2.39, Ga16 2.53, As4 2.51", "Cl125": "H126 1.29", "H126": "Cl125 1.29"}, "loewdin_charges_e": {"As4": -0.09, "As6": -0.04, "Cl125": -0.07, "H126": 0.28, "mean of all atoms": 0.03}, "gap_eV": {"r²SCAN+rVV10": 1.59, "HSE06-D3(BJ)": 2.03}, "dipole_e_Å": -0.67}, {"state": "saddle 1", "is": "a saddle", "energy_eV": -0.17, "lengths_Å": {"Cl125–As6": 4.42, "H126–As4": 1.86, "Cl125–H126": 1.54, "As4–As6": 2.49}, "angles_deg": {"H126–Cl125–As6": 40, "As4–As6–Cl125": 46, "Cl125–H126–As4": 143, "As6–As4–H126": 101}, "imaginary_wavenumber_per_cm": 551, "bonded_neighbours_Å": {"As4": "H126 1.86, Ga14 2.45, Ga13 2.51, As6 2.49", "As6": "Ga17 2.39, Ga16 2.52, As4 2.49", "Cl125": "H126 1.54, Ga14 2.48", "H126": "Cl125 1.54, As4 1.86"}, "loewdin_charges_e": {"As4": -0.06, "As6": -0.03, "Cl125": -0.17, "H126": 0.18, "mean of all atoms": 0.03}, "gap_eV": {"r²SCAN+rVV10": 1.6, "HSE06-D3(BJ)": 2.03}, "dipole_e_Å": -0.85, "other_bonds_since_the_reactants": "Ga14–Cl125 formed"}, {"state": "intermediate 1", "is": "a minimum", "energy_eV": -1.43, "lengths_Å": {"Cl125–As6": 4.91, "H126–As4": 1.51, "Cl125–H126": 4.0, "As4–As6": 2.48}, "stiff_vibrations_per_cm": [2201], "bonded_neighbours_Å": {"As4": "H126 1.51, As6 2.48, Ga14 2.49, Ga13 2.51", "As6": "Ga17 2.40, Ga16 2.54, As4 2.48", "Cl125": "Ga14 2.18", "H126": "As4 1.51"}, "loewdin_charges_e": {"As4": 0.16, "As6": -0.03, "Cl125": -0.28, "H126": 0.06, "mean of all atoms": 0.03}, "gap_eV": {"r²SCAN+rVV10": 1.56, "HSE06-D3(BJ)": 2.0}, "dipole_e_Å": -0.8, "other_bonds_since_the_reactants": "Ga14–Cl125 formed"}, {"state": "saddle 2", "is": "a saddle", "energy_eV": 0.57, "lengths_Å": {"Cl125–As6": 2.61, "H126–As4": 1.51, "Cl125–H126": 3.45, "As4–As6": 2.44}, "angles_deg": {"H126–Cl125–As6": 58, "As4–As6–Cl125": 81, "Cl125–H126–As4": 71, "As6–As4–H126": 99}, "imaginary_wavenumber_per_cm": 106, "stiff_vibrations_per_cm": [2194], "bonded_neighbours_Å": {"As4": "H126 1.51, Ga14 2.42, Ga13 2.52, As6 2.44", "As6": "As4 2.44, Ga17 2.46, Cl125 2.61", "Cl125": "Ga14 2.40, As6 2.61", "H126": "As4 1.51"}, "loewdin_charges_e": {"As4": 0.15, "As6": 0.21, "Cl125": -0.2, "H126": 0.05, "mean of all atoms": 0.03}, "gap_eV": {"r²SCAN+rVV10": 0.95, "HSE06-D3(BJ)": 1.4}, "dipole_e_Å": -0.66, "other_bonds_since_the_reactants": "Ga14–Cl125 and Ga16–Ga17 formed, and As6–Ga16 parted"}, {"state": "the path's end", "is": "a minimum", "energy_eV": 0.54, "lengths_Å": {"Cl125–As6": 2.34, "H126–As4": 1.51, "Cl125–H126": 3.51, "As4–As6": 2.46}, "stiff_vibrations_per_cm": [2188], "bonded_neighbours_Å": {"As4": "H126 1.51, Ga14 2.42, Ga13 2.55, As6 2.46", "As6": "Cl125 2.34, As4 2.46, Ga17 2.55", "Cl125": "As6 2.34, Ga14 2.61", "H126": "As4 1.51"}, "loewdin_charges_e": {"As4": 0.13, "As6": 0.24, "Cl125": -0.15, "H126": 0.05, "mean of all atoms": 0.03}, "gap_eV": {"r²SCAN+rVV10": 1.44, "HSE06-D3(BJ)": 1.89}, "dipole_e_Å": -0.58, "other_bonds_since_the_reactants": "Ga14–Cl125 and Ga16–Ga17 formed, and As6–Ga16 parted"}]}, "structures": {"about": "Positions in Å of the reacting groups and the atoms that hold them, with the vacuum along +z. The slab is periodic in its plane, so two bonded atoms may be printed a cell apart. The minima and saddles are r²SCAN+rVV10's.", "the path's start": "As4 8.02 6.71 15.59; As6 8.03 9.22 15.62; Ga13 6.07 6.19 14.11; Ga14 9.56 6.14 13.83; Ga16 6.08 9.78 14.11; Ga17 9.46 9.83 13.82; Cl125 11.84 6.31 15.57; H126 10.93 6.39 16.48", "saddle 1": "As4 7.95 6.78 15.47; As6 8.01 9.26 15.61; Ga13 5.94 6.16 14.10; Ga14 9.68 6.13 13.86; Ga16 6.06 9.78 14.11; Ga17 9.48 9.84 13.81; Cl125 11.08 6.10 15.90; H126 9.60 6.34 16.22", "saddle 2": "As4 8.03 6.48 15.24; As6 9.21 8.45 16.07; Ga13 5.88 6.16 13.97; Ga14 9.95 6.07 13.83; Ga16 6.36 9.86 13.97; Ga17 9.01 9.71 13.96; Cl125 11.27 6.89 15.65; H126 8.16 5.61 16.46", "the path's end": "As4 8.06 6.46 15.29; As6 9.38 8.35 16.15; Ga13 5.90 6.17 13.98; Ga14 9.87 6.06 13.72; Ga16 6.38 9.87 13.96; Ga17 8.95 9.70 14.04; Cl125 11.28 7.08 15.66; H126 8.25 5.48 16.43"}, "notes_on_the_results": {"doubts": ["The barrier counts from intermediate 1, in which a bond has already changed, and which lies 1.10 eV below the whole adsorbed gas."]}, "run_times": ["relaxations with the learned potential PET-MAD and D3(BJ) (124 atoms): 31 s on 8 vCPUs (AMD EPYC).", "search for the step's paths with the learned potential PET-MAD and D3(BJ) (126 atoms): 3,071 s on 16 vCPUs (AMD EPYC).", "r²SCAN+rVV10 relaxation in our DFT code, with the learned potential PET-MAD choosing the steps, 9 runs (124 to 126 atoms): 70 to 378 s each on 16 vCPUs (AMD EPYC, Intel Xeon).", "r²SCAN+rVV10 single point in our DFT code, with a search for lower electronic states, 14 runs (124 to 126 atoms): 188 to 814 s each on 16 vCPUs (AMD EPYC, Intel Xeon).", "r²SCAN+rVV10 relaxation of a molecule in our DFT code, with the learned potential PET-MAD choosing the steps (2 atoms): 14 s on 8 vCPUs (AMD EPYC).", "r²SCAN+rVV10 single point of a molecule in our DFT code, with a search for lower electronic states (2 atoms): 17 s on 8 vCPUs (AMD EPYC).", "r²SCAN+rVV10 search for saddles and their ends in our DFT code, with the learned potential PET-MAD choosing the steps (126 atoms): 2,407 s on 16 vCPUs (AMD EPYC).", "search for the lowest product with the learned potential PET-MAD and D3(BJ) (126 atoms): 218 s on 16 vCPUs (Intel Xeon).", "rev-vdW-DF2 single point in our DFT code, with a search for lower electronic states, 2 runs (124 to 126 atoms): 120 to 406 s each on 16 vCPUs (AMD EPYC, Intel Xeon).", "RPBE single point in our DFT code, with a search for lower electronic states, 2 runs (124 to 126 atoms): 113 to 119 s each on 16 vCPUs (AMD EPYC).", "HSE06-D3(BJ) single point in our DFT code, with a search for lower electronic states (126 atoms): 37 s on one H100.", "ωB97M-V single point in our DFT code, with a search for lower electronic states (126 atoms): 106 s on one H100.", "rev-vdW-DF2 single point of a molecule in our DFT code, with a search for lower electronic states (2 atoms): 9 s on 8 vCPUs (AMD EPYC).", "RPBE single point of a molecule in our DFT code, with a search for lower electronic states (2 atoms): 5 s on 8 vCPUs (AMD EPYC).", "HSE06-D3(BJ) single point of a molecule in our DFT code, with a search for lower electronic states (2 atoms): 9 s on 8 vCPUs (AMD EPYC).", "HSE06-D3(BJ) single point in our DFT code, with a search for lower electronic states (124 atoms): 36 s on one H200.", "rev-vdW-DF2 single points on 5 structures in our DFT code, with a search for lower electronic states (126 atoms): 1,379 s on 16 vCPUs (Intel Xeon).", "RPBE single points on 5 structures in our DFT code, with a search for lower electronic states (126 atoms): 933 s on 16 vCPUs (Intel Xeon).", "HSE06-D3(BJ) single points on 5 structures in our DFT code, with a search for lower electronic states (126 atoms): 212 s on one H100.", "r²SCAN+rVV10 force constants by finite differences in our DFT code, 6 runs (124 to 126 atoms): 1,060 to 5,590 s each on 16 vCPUs (AMD EPYC, AMD EPYC 9755, Intel Xeon).", "r²SCAN+rVV10 force constants by finite differences in our DFT code (2 atoms): 20 s on 8 vCPUs (AMD EPYC)."]}